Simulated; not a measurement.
{"formula": "AgBiOF2", "space_group": "Cmcm", "property": "orbital make-up of the electronic states", "method": {"name": "r²SCAN, with Löwdin's projections of the states", "program": "our DFT code", "known_error": "In our tests on 61 crystals, our DFT code and VASP agreed within 0.05 eV on a centre and 1 point on a share nine times in ten, but another choice of orbitals often changes a share by 10 to 60% of itself, and typically moves a centre by 0.1 eV, or by 0.3 for an early metal's d and 0.7 for a metal's p."}, "notes": ["Our DFT code projects the states on free atoms' orbitals, made orthogonal by Löwdin's method, and our own script averages over energy, so counts and shares are approximate.", "A shell's centre is the mean energy of the middle 80% of its filled states, over all its element's atoms, and its marks are the means around their 10% and 90% points. Its count includes its share of the bonds, so a formally empty shell has one too.", "What a shell has below the lowest energy that is counted, as in the 2s bands of N, O and F, is left out, so its count can be short.", "Energies are from the valence-band top, and states are counted down to −12 eV, or −17 for Bi 6s. A shell may have gaps between its marks, so its centre is a mean and needn't be a level. Weight in a distant band can pull a mark far out, and the centre too.", "The shares of the highest filled and the lowest empty state are means over any states that are degenerate with them. Those within 0.3 eV can differ, since a flatter band nearby can outweigh that state.", "The rest of the states lies in shells that aren't named, such as most elements' outer s, or in no orbital, as between the atoms. Most metals' empty p shells aren't projected on, so their neighbours' counts and shares take in part of that weight.", "These states are calculated without spin–orbit coupling, which would split Bi 6p.", "The remaining notes are on the crystal's structure and ground state.", "r²SCAN puts Cu's and Ag's filled d levels too high, so such a compound's gap is typically 1 to 2 eV too narrow, and can close.", "With spin–orbit coupling a gap in r²SCAN is usually too narrow, so it needn't be nearer the real one than the gap without."], "structure": {"cell": {"a": 3.524, "b": 12.057, "c": 7.267}, "sites": [["Ag", "4a", 0, 0, 0], ["Bi", "4c", 0, 0.2792, 0.25], ["O", "4c", 0, 0.8924, 0.25], ["F", "8f", 0, 0.3336, 0.5532]], "relaxed_in": "r²SCAN", "starting_structure": "a calculated one from the Open Quantum Materials Database"}, "values": {"filled_shells": {"Ag 4d": {"electrons_per_atom": 9.9, "centre_eV": -1.98, "lower_mark_eV": -3.7, "upper_mark_eV": -0.9}, "Bi 6s": {"electrons_per_atom": 1.8, "centre_eV": -8.9, "lower_mark_eV": -10.6, "upper_mark_eV": -2.0}, "Bi 6p": {"electrons_per_atom": 1.2, "centre_eV": -4.88, "lower_mark_eV": -6.1, "upper_mark_eV": -1.5}, "O 2p": {"electrons_per_atom": 5.0, "centre_eV": -3.43, "lower_mark_eV": -6.1, "upper_mark_eV": -1.0}, "F 2p": {"electrons_per_atom": 5.6, "centre_eV": -4.58, "lower_mark_eV": -6.0, "upper_mark_eV": -2.9}}, "shares_within_0.3_eV_of_the_valence_band_top_percent": {"Ag 4d": 56, "O 2p": 29, "F 2p": 5, "Bi 6p": 1, "the rest": 9}, "shares_within_0.3_eV_of_the_conduction_band_bottom_percent": {"Bi 6p": 52, "Ag 4d": 8, "O 2p": 6, "F 2p": 4, "the rest": 30}, "shares_of_the_highest_filled_state_percent": {"Ag 4d": 57, "O 2p": 32, "F 2p": 4, "the rest": 8}, "shares_of_the_lowest_empty_state_percent": {"Bi 6p": 52, "Ag 4d": 9, "O 2p": 5, "F 2p": 4, "the rest": 30}}, "ground_state": {"method": "r²SCAN", "program": "our DFT code", "energy_above_hull_meV_per_atom": 28, "magnetic_order": "none"}, "run_times": {"this_property": ["Our DFT code, r²SCAN single point with density of states (10 atoms, 256 k-points, 2,048-point k-mesh for the density of states): 19 s on 16 vCPUs (AMD EPYC)."]}}